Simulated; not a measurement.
{"material": "amorphous Hf₂Nb₂O₉ on Si₃Ge", "family": "amorphous insulators on silicon, germanium and other cubic channels", "design": {"channel": "Si3Ge", "host": "Hf", "guest": "Nb", "share": 0.5, "nitrogen": 0}, "what": "one periodic stack of amorphous Hf₂Nb₂O₉ and Si₃Ge(001), with two interfaces", "formula": "Hf18Nb18Ge24O97Si64", "method": "A stack is periodic, with two abrupt interfaces on Si₃Ge(001), and has no native oxide, interlayer, hydrogen or fixed charge. The insulator has just enough extra anions to take the electrons of the faces' cut bonds. The channel is an unstrained, ordered cell of eight atoms, and not a random alloy. The insulator was melted and quenched between the faces by the learned potential PET-MAD, with every mass set to 25 u, under restraints that keep the channel whole, its back bonds free of anions, the anions apart and the film unpolarised. Then r²SCAN relaxed it for up to about eight steps at one k-point, with the channel's inner planes held, and lined up the two sides by the potentials at their atoms. The insulator's edges are medians over 6 cells of the glass alone, which PET-MAD quenched and r²SCAN relaxed. They are from PBE0 with 1/ε∞ of exact exchange, in one snapshot of PET-MAD's zero-point and 300 K vibrations. The channel's edges are HSE06's at r²SCAN's lattice, with the valence edge raised as spin–orbit coupling raises r²SCAN's. The code is our DFT code, but for the channel's lattice and spin–orbit shift and the glass's ε∞, which are VASP's.", "check_against_measurements": {"summary": "This method failed its check, against internal photoemission from one group on 12 channels and photoemission from seven groups on silicon. Between channels, a change in the insulator's conduction edge over the channel's valence edge was 0.68 eV off (root mean square), where 0.5 was allowed and predicting no change gives 0.70. A change of insulator was 0.69 eV off for electrons, against 0.64, and 0.87 for holes, against 0.92. Without silica, both were about twice as far off as predicting no change. Against internal photoemission, the conduction edges of insulators other than silica lay 0.5 eV too low on silicon, on average, and 0.5 eV too high on germanium. Barriers for holes were 0.7 eV too high on average, and Al₂O₃'s and HfO₂'s on silicon 0.9 to 2.3 eV too high. Nine of the alloy channels weren't compared, SiGe among them. The channel's gap, which the barrier for electrons subtracts, is unchecked, as are the density, the permittivity and the bonds.", "properties": {}}, "caveats": ["The potential feels no long-range field, and it sets where the ions near the interface end up, and so the interface's dipole. Melting eight pairs again in r²SCAN moved their mean barriers by up to 0.7 eV, and the standard errors leave that out.", "A stack has a gap if r²SCAN gives it over 0.3 eV at its one k-point. The others are averaged in, and the mean is unsound if they are the majority.", "By our own rule, a cell is partly crystallised if its cations' strongest Bragg peak is over half a perfect crystal's. Glassy ones have 0.15 to 0.4 of it, and some lie between.", "The hybrid's gaps of these glasses can miss those of real films by about 2 eV either way. Silica's is 9.9 eV against a measured 8.9 (Afanas'ev and Stesmans, 2000)."], "against_photoemission": "This very pair wasn't compared. In the check's Al₂Hf₂O₇ on Si, the insulator's conduction edge over the channel's valence edge is 0.76 eV below one group's measured value, and the barrier for holes is 1.77 eV above one group's measured value. In the check's HfO₂ on Si, the insulator's conduction edge over the channel's valence edge is 0.65 eV below the median of 3 series of measurements (whose values span 0.1 eV), and the barrier for holes is 1.12 eV above the median of 6 series of measurements (whose values span 0.6 eV). In the check's Hf₀.₇Si₀.₃O₂ on Si, the insulator's conduction edge over the channel's valence edge is 0.37 eV below the median of 2 series of measurements (whose values span 0.5 eV), and the barrier for holes is 1.20 eV above the median of 2 series of measurements (whose values span 0.6 eV). In the check's Hf₀.₉Si₀.₁O₂ on Si, the insulator's conduction edge over the channel's valence edge is 0.25 eV below one group's measured value, and the barrier for holes is 0.63 eV above one group's measured value. This design may miss by another amount.", "this_stack": {"electron_barrier_ev": 1.236, "hole_barrier_ev": 3.328, "r2scan_gap_at_one_k_point_ev": 0.76}, "mean_of_all_stacks": {"electron_barrier_ev": 0.735, "hole_barrier_ev": 3.835, "percent_with_a_gap": 60.0}, "partly_crystallised": false, "strongest_bragg_peak_of_the_cations": 0.365, "mean_atom_of_the_channel_faces": {"bonds_to_insulator_anions": 2.0, "bonds_to_insulator_cations": 0.0, "bonds_along_the_face": 0.0, "share_with_under_four_bonds": 0.0}, "largest_force_left_ev_angstrom": 0.12, "quench_ps": 14.1, "structure_from_learned_potential": {"lattice_angstrom": [[10.99, 0.0, 0.0], [0.0, 10.99, 0.0], [0.0, 0.0, 33.539]], "sites_fractional": [["Si", 0.0261, 0.0063, 0.408], ["Si", 0.2157, 0.219, 0.4064], ["Si", 0.9693, 0.4882, 0.4063], ["Si", 0.2692, 0.775, 0.4136], ["Si", 0.4674, 0.988, 0.4155], ["Si", 0.7911, 0.2645, 0.4217], ["Si", 0.5162, 0.5271, 0.4126], ["Si", 0.7333, 0.7157, 0.4123], ["Ge", 0.1156, 0.3726, 0.3688], ["Si", 0.3715, 0.1224, 0.3694], ["Ge", 0.1288, 0.867, 0.367], ["Si", 0.3779, 0.6327, 0.3713], ["Ge", 0.6248, 0.3633, 0.378], ["Si", 0.8784, 0.1253, 0.3732], ["Ge", 0.6219, 0.876, 0.3768], ["Si", 0.8624, 0.6207, 0.3648], ["Si", 0.9946, 0.2459, 0.3276], ["Ge", 0.2515, 0.9992, 0.3262], ["Si", 0.9961, 0.7455, 0.3274], ["Ge", 0.2512, 0.5023, 0.3297], ["Si", 0.5, 0.2492, 0.3306], ["Ge", 0.7487, 0.0001, 0.3315], ["Si", 0.5016, 0.7545, 0.3295], ["Ge", 0.7385, 0.4885, 0.3276], ["Si", 0.1236, 0.1264, 0.2867], ["Si", 0.3764, 0.3736, 0.2867], ["Si", 0.1236, 0.6264, 0.2867], ["Si", 0.3764, 0.8736, 0.2867], ["Si", 0.6236, 0.1264, 0.2867], ["Si", 0.8764, 0.3736, 0.2867], ["Si", 0.6236, 0.6264, 0.2867], ["Si", 0.8764, 0.8736, 0.2867], ["Si", 0.9986, 0.0014, 0.2467], ["Si", 0.2514, 0.2486, 0.2467], ["Si", 0.9986, 0.5014, 0.2467], ["Si", 0.2514, 0.7486, 0.2467], ["Si", 0.4986, 0.0014, 0.2467], ["Si", 0.7514, 0.2486, 0.2467], ["Si", 0.4986, 0.5014, 0.2467], ["Si", 0.7514, 0.7486, 0.2467], ["Ge", 0.1236, 0.3736, 0.2057], ["Si", 0.3764, 0.1264, 0.2057], ["Ge", 0.1236, 0.8736, 0.2057], ["Si", 0.3764, 0.6264, 0.2057], ["Ge", 0.6236, 0.3736, 0.2057], ["Si", 0.8764, 0.1264, 0.2057], ["Ge", 0.6236, 0.8736, 0.2057], ["Si", 0.8764, 0.6264, 0.2057], ["Si", 0.9986, 0.2486, 0.1638], ["Ge", 0.2514, 0.0014, 0.1638], ["Si", 0.9986, 0.7486, 0.1638], ["Ge", 0.2514, 0.5014, 0.1638], ["Si", 0.4986, 0.2486, 0.1638], ["Ge", 0.7514, 0.0014, 0.1638], ["Si", 0.4986, 0.7486, 0.1638], ["Ge", 0.7514, 0.5014, 0.1638], ["Si", 0.1236, 0.1264, 0.1229], ["Si", 0.3764, 0.3736, 0.1229], ["Si", 0.1236, 0.6264, 0.1229], ["Si", 0.3764, 0.8736, 0.1229], ["Si", 0.6236, 0.1264, 0.1229], ["Si", 0.8764, 0.3736, 0.1229], ["Si", 0.6236, 0.6264, 0.1229], ["Si", 0.8764, 0.8736, 0.1229], ["Si", 0.9984, 0.9979, 0.0817], ["Si", 0.247, 0.2538, 0.0825], ["Si", 0.9962, 0.5017, 0.0826], ["Si", 0.2465, 0.7536, 0.0799], ["Si", 0.4934, 0.0031, 0.0852], ["Si", 0.7496, 0.2527, 0.0809], ["Si", 0.4973, 0.4998, 0.0821], ["Si", 0.7551, 0.7486, 0.0842], ["Ge", 0.1095, 0.3682, 0.0406], ["Si", 0.3745, 0.1284, 0.0442], ["Ge", 0.107, 0.868, 0.0357], ["Si", 0.3759, 0.6255, 0.041], ["Ge", 0.6118, 0.3692, 0.0387], ["Si", 0.8792, 0.127, 0.0415], ["Ge", 0.6184, 0.8714, 0.0487], ["Si", 0.8782, 0.6304, 0.0415], ["Si", 0.013, 0.2225, 0.9958], ["Ge", 0.2309, 0.0232, 0.0025], ["Si", 0.0068, 0.714, 0.9904], ["Ge", 0.2278, 0.512, 0.002], ["Si", 0.5087, 0.217, 0.998], ["Ge", 0.7255, 0.0135, 0.0072], ["Si", 0.5261, 0.732, 0.0048], ["Ge", 0.7315, 0.5218, 0.0029], ["O", 0.8014, 0.4735, 0.9593], ["O", 0.6265, 0.6203, 0.4265], ["O", 0.7546, 0.9664, 0.5404], ["O", 0.9815, 0.1073, 0.508], ["O", 0.6144, 0.1775, 0.5315], ["O", 0.4258, 0.724, 0.8125], ["O", 0.9605, 0.4245, 0.801], ["O", 0.5775, 0.2618, 0.6193], ["O", 0.018, 0.5839, 0.4401], ["O", 0.5404, 0.7526, 0.5898], ["O", 0.1268, 0.0681, 0.8503], ["O", 0.5145, 0.5971, 0.644], ["Nb", 0.6291, 0.9075, 0.5739], ["O", 0.2209, 0.1871, 0.768], ["O", 0.122, 0.0547, 0.5805], ["O", 0.4253, 0.4131, 0.883], ["O", 0.3193, 0.9992, 0.6298], ["Nb", 0.4885, 0.0735, 0.8599], ["O", 0.4597, 0.0646, 0.6835], ["O", 0.4895, 0.8158, 0.9663], ["Hf", 0.3146, 0.4053, 0.4839], ["O", 0.5125, 0.3989, 0.8014], ["O", 0.0045, 0.4142, 0.7228], ["Nb", 0.1309, 0.1339, 0.5301], ["O", 0.9891, 0.8466, 0.864], ["O", 0.5903, 0.5718, 0.8607], ["O", 0.2576, 0.2868, 0.4466], ["Hf", 0.3654, 0.8972, 0.6836], ["Nb", 0.9954, 0.7455, 0.4614], ["Nb", 0.3816, 0.8935, 0.7975], ["O", 0.583, 0.0203, 0.612], ["Nb", 0.1606, 0.695, 0.6606], ["Nb", 0.8136, 0.5731, 0.7882], ["O", 0.5001, 0.7661, 0.8934], ["O", 0.3361, 0.9389, 0.8699], ["Hf", 0.913, 0.7005, 0.8872], ["O", 0.7512, 0.6543, 0.6762], ["O", 0.7071, 0.2198, 0.7804], ["O", 0.3532, 0.177, 0.8784], ["O", 0.1886, 0.801, 0.9047], ["O", 0.6314, 0.6444, 0.9851], ["Nb", 0.2028, 0.9107, 0.5988], ["O", 0.3759, 0.0721, 0.8108], ["O", 0.7554, 0.9254, 0.9643], ["O", 0.4335, 0.4928, 0.451], ["O", 0.9468, 0.7276, 0.9469], ["O", 0.1313, 0.1418, 0.9835], ["Hf", 0.1093, 0.4198, 0.6658], ["O", 0.3138, 0.7715, 0.6308], ["O", 0.2029, 0.6129, 0.5775], ["Hf", 0.8198, 0.3783, 0.5997], ["O", 0.5785, 0.2073, 0.8501], ["O", 0.1855, 0.5157, 0.506], ["Nb", 0.634, 0.7328, 0.6465], ["Hf", 0.2331, 0.6906, 0.5189], ["O", 0.7455, 0.4383, 0.7452], ["O", 0.6185, 0.1236, 0.988], ["O", 0.1994, 0.7413, 0.4562], ["O", 0.9437, 0.2621, 0.9557], ["O", 0.674, 0.3563, 0.902], ["O", 0.8221, 0.7414, 0.4511], ["Nb", 0.5709, 0.7284, 0.8396], ["O", 0.7083, 0.4269, 0.6545], ["Hf", 0.8429, 0.5035, 0.6939], ["O", 0.4991, 0.0583, 0.4563], ["Hf", 0.3508, 0.8526, 0.9209], ["O", 0.2487, 0.0355, 0.7063], ["O", 0.266, 0.0737, 0.5047], ["O", 0.1226, 0.1119, 0.422], ["O", 0.4338, 0.2568, 0.9591], ["O", 0.1622, 0.2997, 0.5309], ["O", 0.5367, 0.8287, 0.6777], ["Hf", 0.8494, 0.3603, 0.9166], ["O", 0.0308, 0.7332, 0.5125], ["O", 0.149, 0.5934, 0.8544], ["O", 0.2449, 0.8478, 0.5506], ["Hf", 0.3191, 0.3262, 0.9183], ["O", 0.2482, 0.5472, 0.659], ["Hf", 0.3956, 0.6287, 0.5935], ["Nb", 0.3289, 0.1777, 0.7132], ["O", 0.9489, 0.4943, 0.8916], ["O", 0.7737, 0.2035, 0.4646], ["O", 0.6833, 0.6867, 0.7976], ["O", 0.8868, 0.623, 0.7437], ["O", 0.4083, 0.8894, 0.7457], ["O", 0.3954, 0.6369, 0.533], ["O", 0.9031, 0.635, 0.8312], ["Nb", 0.0756, 0.4564, 0.8503], ["O", 0.7365, 0.8297, 0.6142], ["O", 0.429, 0.4448, 0.595], ["O", 0.1669, 0.3295, 0.8793], ["O", 0.191, 0.3011, 0.7067], ["O", 0.9688, 0.2045, 0.7765], ["O", 0.4046, 0.1616, 0.5753], ["Nb", 0.4569, 0.1331, 0.6284], ["O", 0.3695, 0.8784, 0.426], ["O", 0.1758, 0.367, 0.8067], ["O", 0.8743, 0.2508, 0.8616], ["O", 0.9419, 0.4747, 0.5707], ["Hf", 0.4516, 0.0967, 0.5129], ["O", 0.6758, 0.4297, 0.5676], ["Nb", 0.1493, 0.8985, 0.8577], ["O", 0.0218, 0.5966, 0.672], ["Hf", 0.1141, 0.4537, 0.5637], ["O", 0.4675, 0.2104, 0.7467], ["O", 0.1463, 0.3627, 0.6122], ["O", 0.7432, 0.765, 0.8864], ["Hf", 0.7954, 0.1357, 0.5221], ["O", 0.9287, 0.3904, 0.6517], ["O", 0.1278, 0.6316, 0.987], ["Hf", 0.2369, 0.1945, 0.8297], ["Nb", 0.5787, 0.4009, 0.8589], ["O", 0.8808, 0.3847, 0.4265], ["O", 0.4989, 0.9415, 0.5374], ["O", 0.7413, 0.4259, 0.8243], ["Hf", 0.5346, 0.3254, 0.5624], ["O", 0.2201, 0.7817, 0.7022], ["O", 0.2106, 0.8566, 0.8072], ["O", 0.5594, 0.9994, 0.9062], ["O", 0.4257, 0.3025, 0.5131], ["Hf", 0.526, 0.4167, 0.6533], ["Nb", 0.8388, 0.2844, 0.8092], ["Nb", 0.5839, 0.3367, 0.7568], ["O", 0.0846, 0.8233, 0.6258], ["O", 0.3002, 0.9795, 0.9579], ["Hf", 0.6403, 0.8513, 0.9266], ["O", 0.3863, 0.2677, 0.6631], ["O", 0.5435, 0.9193, 0.8281], ["Nb", 0.0875, 0.3129, 0.7587], ["O", 0.8417, 0.225, 0.5702], ["O", 0.5217, 0.4216, 0.7129], ["O", 0.9991, 0.9152, 0.4459], ["O", 0.2633, 0.4514, 0.9553]]}, "structure_after_r2scan": {"lattice_angstrom": [[10.99, 0.0, 0.0], [0.0, 10.99, 0.0], [0.0, 0.0, 33.539]], "sites_fractional": [["Si", 0.0294, 0.0079, 0.4066], ["Si", 0.2194, 0.2202, 0.4046], ["Si", 0.9733, 0.4908, 0.4043], ["Si", 0.274, 0.7785, 0.4117], ["Si", 0.4722, 0.9908, 0.4137], ["Si", 0.7951, 0.2682, 0.419], ["Si", 0.5191, 0.5296, 0.411], ["Si", 0.7378, 0.7153, 0.4107], ["Ge", 0.1192, 0.3744, 0.3682], ["Si", 0.3751, 0.1242, 0.3685], ["Ge", 0.1298, 0.8672, 0.3661], ["Si", 0.3805, 0.6343, 0.3705], ["Ge", 0.6259, 0.3638, 0.3782], ["Si", 0.8811, 0.1267, 0.3726], ["Ge", 0.6266, 0.8776, 0.3768], ["Si", 0.8648, 0.6211, 0.3635], ["Si", 0.9967, 0.2475, 0.3271], ["Ge", 0.2535, 0.0006, 0.3257], ["Si", 0.997, 0.7463, 0.3266], ["Ge", 0.2536, 0.5041, 0.3289], ["Si", 0.5018, 0.2505, 0.3297], ["Ge", 0.751, 0.0017, 0.3307], ["Si", 0.5039, 0.7563, 0.3291], ["Ge", 0.7391, 0.4885, 0.3272], ["Si", 0.1236, 0.1264, 0.2867], ["Si", 0.3764, 0.3736, 0.2867], ["Si", 0.1236, 0.6264, 0.2867], ["Si", 0.3764, 0.8736, 0.2867], ["Si", 0.6236, 0.1264, 0.2867], ["Si", 0.8764, 0.3736, 0.2867], ["Si", 0.6236, 0.6264, 0.2867], ["Si", 0.8764, 0.8736, 0.2867], ["Si", 0.9986, 0.0014, 0.2467], ["Si", 0.2514, 0.2486, 0.2467], ["Si", 0.9986, 0.5014, 0.2467], ["Si", 0.2514, 0.7486, 0.2467], ["Si", 0.4986, 0.0014, 0.2467], ["Si", 0.7514, 0.2486, 0.2467], ["Si", 0.4986, 0.5014, 0.2467], ["Si", 0.7514, 0.7486, 0.2467], ["Ge", 0.1236, 0.3736, 0.2057], ["Si", 0.3764, 0.1264, 0.2057], ["Ge", 0.1236, 0.8736, 0.2057], ["Si", 0.3764, 0.6264, 0.2057], ["Ge", 0.6236, 0.3736, 0.2057], ["Si", 0.8764, 0.1264, 0.2057], ["Ge", 0.6236, 0.8736, 0.2057], ["Si", 0.8764, 0.6264, 0.2057], ["Si", 0.9986, 0.2486, 0.1638], ["Ge", 0.2514, 0.0014, 0.1638], ["Si", 0.9986, 0.7486, 0.1638], ["Ge", 0.2514, 0.5014, 0.1638], ["Si", 0.4986, 0.2486, 0.1638], ["Ge", 0.7514, 0.0014, 0.1638], ["Si", 0.4986, 0.7486, 0.1638], ["Ge", 0.7514, 0.5014, 0.1638], ["Si", 0.1236, 0.1264, 0.1229], ["Si", 0.3764, 0.3736, 0.1229], ["Si", 0.1236, 0.6264, 0.1229], ["Si", 0.3764, 0.8736, 0.1229], ["Si", 0.6236, 0.1264, 0.1229], ["Si", 0.8764, 0.3736, 0.1229], ["Si", 0.6236, 0.6264, 0.1229], ["Si", 0.8764, 0.8736, 0.1229], ["Si", 0.9997, 0.9969, 0.0814], ["Si", 0.249, 0.2527, 0.0826], ["Si", 0.997, 0.5015, 0.0823], ["Si", 0.2495, 0.7524, 0.0801], ["Si", 0.4945, 0.0023, 0.085], ["Si", 0.7504, 0.2537, 0.0803], ["Si", 0.5005, 0.4973, 0.082], ["Si", 0.7549, 0.7499, 0.0839], ["Ge", 0.1152, 0.3703, 0.0405], ["Si", 0.3784, 0.1294, 0.0438], ["Ge", 0.1163, 0.8711, 0.0354], ["Si", 0.3795, 0.6225, 0.0411], ["Ge", 0.6179, 0.3752, 0.0359], ["Si", 0.8802, 0.1262, 0.0411], ["Ge", 0.6205, 0.8743, 0.0471], ["Si", 0.883, 0.6356, 0.0413], ["Si", 0.0189, 0.2232, 0.9978], ["Ge", 0.2379, 0.0258, 0.0014], ["Si", 0.0174, 0.7201, 0.9921], ["Ge", 0.2331, 0.5125, 0.0011], ["Si", 0.5127, 0.2189, 0.9982], ["Ge", 0.7278, 0.0157, 0.0049], ["Si", 0.5265, 0.7317, 0.0051], ["Ge", 0.7414, 0.5324, 0.0001], ["O", 0.8159, 0.4942, 0.9557], ["O", 0.6303, 0.621, 0.4251], ["O", 0.768, 0.9762, 0.5387], ["O", 0.9949, 0.1149, 0.5067], ["O", 0.6279, 0.1885, 0.5295], ["O", 0.456, 0.7325, 0.8066], ["O", 0.9814, 0.4274, 0.7956], ["O", 0.5953, 0.2754, 0.6175], ["O", 0.0271, 0.586, 0.4378], ["O", 0.5576, 0.7633, 0.5901], ["O", 0.1443, 0.0687, 0.8464], ["O", 0.5308, 0.6084, 0.6439], ["Nb", 0.6448, 0.9184, 0.573], ["O", 0.2475, 0.1972, 0.7657], ["O", 0.135, 0.0749, 0.5815], ["O", 0.4496, 0.407, 0.8854], ["O", 0.3403, 0.0101, 0.6274], ["Nb", 0.5034, 0.0682, 0.8628], ["O", 0.4769, 0.0753, 0.6821], ["O", 0.4801, 0.8056, 0.9656], ["Hf", 0.3194, 0.4055, 0.4822], ["O", 0.5288, 0.3903, 0.801], ["O", 0.0268, 0.4217, 0.7199], ["Nb", 0.1416, 0.146, 0.5297], ["O", 0.0041, 0.842, 0.8607], ["O", 0.5981, 0.5675, 0.8542], ["O", 0.2638, 0.2872, 0.4448], ["Hf", 0.3824, 0.9087, 0.6824], ["Nb", 0.0016, 0.7474, 0.4597], ["Nb", 0.4003, 0.9025, 0.7972], ["O", 0.6042, 0.0357, 0.6105], ["Nb", 0.1766, 0.7084, 0.6596], ["Nb", 0.8393, 0.5747, 0.788], ["O", 0.5144, 0.759, 0.891], ["O", 0.3501, 0.9387, 0.8653], ["Hf", 0.9329, 0.7022, 0.8898], ["O", 0.7694, 0.6645, 0.6751], ["O", 0.7314, 0.2228, 0.779], ["O", 0.3662, 0.1766, 0.8786], ["O", 0.2048, 0.8039, 0.9007], ["O", 0.6424, 0.663, 0.9806], ["Nb", 0.213, 0.9287, 0.5986], ["O", 0.3983, 0.0804, 0.8107], ["O", 0.7556, 0.9296, 0.961], ["O", 0.4362, 0.4957, 0.4496], ["O", 0.9595, 0.7426, 0.9481], ["O", 0.1331, 0.1404, 0.9832], ["Hf", 0.1292, 0.4304, 0.6635], ["O", 0.3269, 0.7853, 0.6291], ["O", 0.2141, 0.6261, 0.5768], ["Hf", 0.8355, 0.3896, 0.5975], ["O", 0.5985, 0.2026, 0.8541], ["O", 0.2051, 0.5285, 0.5057], ["Nb", 0.6511, 0.7442, 0.6458], ["Hf", 0.243, 0.7057, 0.5178], ["O", 0.7697, 0.4472, 0.744], ["O", 0.6224, 0.1271, 0.9862], ["O", 0.2078, 0.7464, 0.4552], ["O", 0.9516, 0.2703, 0.9576], ["O", 0.7067, 0.3701, 0.8986], ["O", 0.8281, 0.7409, 0.4492], ["Nb", 0.5906, 0.7293, 0.8391], ["O", 0.7278, 0.4395, 0.6522], ["Hf", 0.8636, 0.514, 0.6924], ["O", 0.5046, 0.0603, 0.4551], ["Hf", 0.3657, 0.8626, 0.9191], ["O", 0.2628, 0.0498, 0.702], ["O", 0.2776, 0.0855, 0.5053], ["O", 0.1272, 0.1127, 0.4202], ["O", 0.4358, 0.2561, 0.9593], ["O", 0.1714, 0.3128, 0.5278], ["O", 0.553, 0.8411, 0.6766], ["Hf", 0.8798, 0.3756, 0.917], ["O", 0.0387, 0.7345, 0.5109], ["O", 0.1877, 0.5936, 0.8459], ["O", 0.2415, 0.8651, 0.5498], ["Hf", 0.327, 0.328, 0.9178], ["O", 0.2658, 0.5601, 0.656], ["Hf", 0.408, 0.6415, 0.5933], ["Nb", 0.3488, 0.1869, 0.7122], ["O", 0.9915, 0.5071, 0.8968], ["O", 0.7814, 0.207, 0.4625], ["O", 0.7231, 0.6965, 0.8016], ["O", 0.9089, 0.6302, 0.7436], ["O", 0.4224, 0.9094, 0.7447], ["O", 0.4067, 0.6658, 0.5339], ["O", 0.9418, 0.6135, 0.8341], ["Nb", 0.0912, 0.4729, 0.8463], ["O", 0.7526, 0.8412, 0.6135], ["O", 0.4468, 0.4594, 0.5928], ["O", 0.1842, 0.3349, 0.8759], ["O", 0.2134, 0.312, 0.7044], ["O", 0.9914, 0.2094, 0.7727], ["O", 0.421, 0.1744, 0.5746], ["Nb", 0.4755, 0.1447, 0.627], ["O", 0.3726, 0.8833, 0.424], ["O", 0.1926, 0.3722, 0.8046], ["O", 0.9068, 0.2699, 0.86], ["O", 0.9558, 0.4874, 0.5683], ["Hf", 0.4649, 0.1068, 0.5113], ["O", 0.6922, 0.4399, 0.565], ["Nb", 0.1636, 0.8984, 0.854], ["O", 0.0403, 0.6072, 0.671], ["Hf", 0.1278, 0.4673, 0.5617], ["O", 0.4942, 0.2129, 0.7441], ["O", 0.1639, 0.3751, 0.6095], ["O", 0.7583, 0.7524, 0.8888], ["Hf", 0.808, 0.1453, 0.52], ["O", 0.9479, 0.4034, 0.6491], ["O", 0.1311, 0.6295, 0.9854], ["Hf", 0.2547, 0.2002, 0.8295], ["Nb", 0.5963, 0.3943, 0.8583], ["O", 0.8833, 0.3889, 0.4246], ["O", 0.5116, 0.9542, 0.5381], ["O", 0.761, 0.4278, 0.8207], ["Hf", 0.5496, 0.337, 0.5606], ["O", 0.2389, 0.7917, 0.7014], ["O", 0.2306, 0.8568, 0.8041], ["O", 0.5495, 0.9795, 0.9096], ["O", 0.4373, 0.311, 0.5117], ["Hf", 0.5461, 0.4285, 0.6524], ["Nb", 0.864, 0.2894, 0.8073], ["Nb", 0.6071, 0.3372, 0.7564], ["O", 0.0989, 0.8391, 0.6268], ["O", 0.3002, 0.9841, 0.955], ["Hf", 0.6488, 0.8226, 0.9312], ["O", 0.4057, 0.2787, 0.6616], ["O", 0.5627, 0.9251, 0.8291], ["Nb", 0.1094, 0.3194, 0.7561], ["O", 0.858, 0.2372, 0.5674], ["O", 0.5482, 0.424, 0.712], ["O", 0.0025, 0.9178, 0.4448], ["O", 0.2709, 0.4545, 0.9539]]}, "definitions": "The barrier for holes is the channel's valence edge less the insulator's, and that for electrons is the insulator's conduction edge less the channel's. By our own rule, the glass's valence edge passes over one filled level for every 20 anions, which in oxides usually puts it 0.2 to 0.7 eV under the highest, and with nitrogen can put it further. Its conduction edge passes over up to as many empty levels that are spread over fewer than ten atoms.", "run_times": ["r²SCAN and HSE06 on the channel's crystal in our DFT code (8 atoms): 120 s on 16 vCPUs (Intel Xeon).", "melt, quench and vibrations of the glass with PET-MAD, 6 runs (104 atoms): 812 to 905 s each on 4 vCPUs (Intel Xeon).", "r²SCAN relaxation of the glass in our DFT code, 6 runs (104 atoms): 256 to 833 s each on 16 vCPUs (AMD EPYC, Intel Xeon).", "levels of the glass in our DFT code, once with HSE06 and twice with dielectric-dependent PBE0, 6 runs (104 atoms): 394 to 778 s each on 16 vCPUs (AMD EPYC, Intel Xeon).", "melt and quench of the insulator on the channel with PET-MAD, 10 runs (221 atoms): 998 to 1,683 s each on 16 vCPUs (AMD EPYC).", "r²SCAN relaxation of the stack in our DFT code, 10 runs (221 atoms): 234 to 936 s each on 16 vCPUs (AMD EPYC, Intel Xeon)."]}